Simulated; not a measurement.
{"formula": "CaPd6Au6", "space_group": "Immm", "property": "relaxed structure and formation energy", "method": {"name": "r²SCAN", "program": "dft", "known_error": "On alloys and other crystals with few anions or none in our tests, it missed measured formation enthalpies by 0.05 eV per atom and volumes by 1.5% on average. Its competing phases and elements may have used any of our builds. Put on one zero, their energies agreed within 0.13 meV per atom in nine of ten, but about one magnetic run in fifty ended in another state."}, "notes": ["A learned potential took the relaxation's first steps, and DFT finished it. No distortion of lower symmetry was looked for, except any that an order of spins or orbitals brings, so the crystal may be unstable against one.", "The values with spin–orbit coupling rest on a further run, with no atom moved. All the others leave it out.", "The hull is built from a list of measured and predicted phases of these elements, in the same method. Most of those were relaxed by a learned potential and then loosely by DFT, which in a few left the potential's cell as it was.", "In our tests the cohesive energies of 22 transition metals missed by 0.4 eV per atom on average, and a compound carries its elements' errors in proportion.", "The states at the Fermi level are averaged over about 0.1 eV.", "A label such as Pd1 counts that element's sites, in the structure's order.", "The formation energy is relative to fcc Ca, fcc Pd (ferromagnetic in r²SCAN, unlike the real metal; the moments lower that metal by about 10 meV per Pd atom) and fcc Au.", "Our list of phases has no other structure of this formula, so none was compared."], "structure": {"cell": {"a": 5.383, "b": 9.192, "c": 9.253}, "sites": [["Ca", "2a", 0, 0, 0], ["Pd", "4h", 0, 0.2669, 0.5], ["Pd", "8k", 0.25, 0.25, 0.25], ["Au", "4g", 0, 0.3369, 0], ["Au", "4i", 0, 0, 0.3458], ["Au", "4j", 0.5, 0, 0.197]], "relaxed_in": "r²SCAN", "before_relaxation": {"source": "a calculated one from the Alexandria database", "space_group": "Immm", "cell": {"a": 5.438, "b": 9.284, "c": 9.336}, "sites": [["Ca", "2a", 0, 0, 0], ["Pd", "4h", 0, 0.2669, 0.5], ["Pd", "8k", 0.25, 0.25, 0.25], ["Au", "4g", 0, 0.3385, 0], ["Au", "4i", 0, 0, 0.3459], ["Au", "4j", 0.5, 0, 0.1966]]}}, "values": {"formation_energy_eV_per_atom": -0.247, "energy_above_hull_meV_per_atom": 41, "cohesive_energy_eV_per_atom": 3.88, "band_gap_eV": 0.0, "states_at_fermi_level_per_eV_per_atom": 0.47, "unenhanced_sommerfeld_coefficient_mJ_per_K2_per_mol_of_atoms": 1.1, "density_g_per_cm3": 13.5, "volume_Å3_per_atom": 17.61, "magnetic_order": "none", "formation_energy_with_spin_orbit_eV_per_atom": -0.246, "band_gap_with_spin_orbit_eV": 0.0, "states_at_fermi_level_with_spin_orbit_per_eV_per_atom": 0.48, "dimensions_of_bonding": 3, "is_polar": false, "nearest_neighbours_Å": {"Pd–Pd": 2.68, "Pd–Au": 2.71, "Ca–Au": 3.1}, "neighbours": {"Ca": "8 Au (2 at 3.10, 2 at 3.20 and 4 at 3.25 Å) and 12 Pd (4 at 3.44 and 8 at 3.53 Å)", "Pd1": "4 Pd at 2.68 Å, 6 Au (2 at 2.81, 2 at 2.84 and 2 at 2.86 Å) and 2 Ca at 3.44 Å [distorted icosahedron]", "Pd2": "4 Pd (2 at 2.68 and 2 at 2.69 Å), 6 Au (2 at 2.71, 2 at 2.79 and 2 at 2.81 Å) and 2 Ca at 3.53 Å [icosahedron]", "Au1": "6 Pd (4 at 2.79 and 2 at 2.86 Å), 7 Au (1 at 3.00, 2 at 3.18 and 4 at 3.39 Å) and 1 Ca at 3.10 Å", "Au2": "6 Pd (4 at 2.81 and 2 at 2.84 Å), 7 Au (1 at 2.85, 2 at 3.02 and 4 at 3.39 Å) and 1 Ca at 3.20 Å", "Au3": "6 Pd (4 at 2.71 and 2 at 2.81 Å), 4 Au (2 at 3.02 and 2 at 3.18 Å) and 2 Ca at 3.25 Å"}, "lowest_mixture_of_other_formulas": [{"formula": "PdAu", "space_group": "I4_1/amd", "share_of_atoms": 0.538, "formation_energy_eV_per_atom": -0.111, "structure_is_from": "our own calculations"}, {"formula": "Ca2Pd5Au5", "space_group": "Pmmm", "share_of_atoms": 0.462, "formation_energy_eV_per_atom": -0.495, "structure_is_from": "Alexandria"}], "energy_above_that_mixture_meV_per_atom": 41}, "notes_on_the_results": {"notes": ["No lower state came from starting with parallel spins."]}, "run_times": {"relaxation_and_ground_state": ["The learned potential PET-MAD, first guess at the structure, which DFT may not use (13 atoms): 8 s on 4 vCPUs (Intel Xeon).", "r²SCAN single point, 4 runs (13 atoms): from 31 s (160 k-points, light settings) to 65 s (160 k-points, spin-polarised, light settings) on 4 vCPUs (Intel Xeon), summing to 2.7 min.", "r²SCAN single point (13 atoms, 384 k-points): 16 s on 16 vCPUs (Intel Xeon).", "r²SCAN relaxation (13 atoms, 160 k-points, 5 steps): 8 s on 16 vCPUs (AMD EPYC).", "r²SCAN single point with band energies (13 atoms, 180 k-points, bands at 182 k-points): 15 s on 16 vCPUs (AMD EPYC).", "r²SCAN single point with density of states (13 atoms, 144 k-points, 1,152-point k-mesh for the density of states): 28 s on 16 vCPUs (Intel Xeon).", "r²SCAN+SOC single point with density of states (13 atoms, 144 k-points, 1,152-point k-mesh for the density of states): 66 s on 16 vCPUs (AMD EPYC).", "Together these used 47 vCPU-minutes."]}}